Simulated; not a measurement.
{"material": "amorphous Si₇₅Al₁₆B₉ oxynitride with 55% N", "family": "silicate glasses and oxynitrides", "design": {"base": "Si", "second": "B", "second_percent": 9, "third": "Al", "third_percent": 16, "fourth": null, "fourth_percent": 0, "nitrogen": 55}, "nominal_atomic_percent": {"Al": 6.48, "B": 3.64, "N": 32.74, "O": 26.79, "Si": 30.36}, "method": "One cell of this glass, which learned potentials quenched from the melt and DFT then relaxed. One cell's values scatter about the glass's. Springs kept the hot anions from pairing. So fast a quench leaves more disorder than a real glass has, and the composition may really crystallise or unmix. VASP then calculated the cells in r²SCAN+rVV10 at one k-point, without spin. A cell counts as relaxed if no force is over 0.15 eV/Å. A learned potential proposes how the ions follow a strain or a field, and directions in which it slides are pinned. That can leave one cell's modulus a fifth too high. The moduli are Voigt's averages, an upper bound. Neighbours are counted within 1.32 times the cation's usual distance to its three nearest anions, and their means are over the cations. The mean bond length averages each kind of bond's median. The formation energy is from the elements' crystals and molecules, whose runs had their own cutoff and k-meshes, with no correction. The electrons' responses are plain r²SCAN's. The spectrum is of independent electrons on a finer mesh, with the empty bands raised by HSE06's shift. Tauc's line is fitted where α is 30,000 to 200,000 per cm, and no gap is given where it ends well below the cells' lowest transitions. The index is at 633 nm, from ε∞ in a finite field, with that spectrum's dispersion.", "check_against_measurements": {"summary": "Against measurements on dense films and bulk glasses of oxides and oxynitrides, this method's mean error, and its root-mean-square error in a change, were: density 1% low and 5% (45 cases); Young's modulus 18% low and 21% (29 cases); index 1% high and 3% (34 cases); dielectric constant κ 3% low and 37% (76 cases); Tauc gap 13% low and 23% (31 cases, and 1 with no value). Over amorphous materials of all sorts, they were 1% high and 2% for 50 bond lengths, and 1% high and 13% for 53 coordination numbers. No formation energy or thermal conductivity was compared.", "properties": {"density": {"bar": "met", "least_change_taken_as_resolved": "12%"}, "Young's modulus": {"bar": "missed, with an error in a change of 21% (23% among films), against a bar of 11% and 64% for predicting no change", "least_change_taken_as_resolved": "26%"}, "refractive index": {"bar": "missed, with an error in a change of 4.1% among films, against a bar of 3.5% and 19% for predicting no change", "least_change_taken_as_resolved": "7%"}, "dielectric constant κ": {"bar": "missed, with an error in a change of 37% (45% among films), against a bar of 15% and 90% for predicting no change", "least_change_taken_as_resolved": "45%"}, "Tauc gap": {"bar": "missed, with an error in a change of 23%, against a bar of 9% and 39% for predicting no change", "least_change_taken_as_resolved": "26%"}, "mean bond length": {"bar": "missed, with an error in a change of 2.7% among films, against a bar of 2% and 22% for predicting no change", "least_change_taken_as_resolved": "4%"}, "mean coordination number": {"bar": "missed, with an error in a change of 13% (15% among films), against a bar of 10% and 69% for predicting no change", "least_change_taken_as_resolved": "17%"}}}, "atoms_in_the_cell": {"Al": 7, "B": 3, "N": 34, "O": 28, "Si": 32}, "density_g_per_cm3": 2.629, "youngs_modulus_gpa": 144.846, "mean_coordination": 3.952, "mean_bond_length_angstrom": 1.714, "formation_energy_ev_per_atom": -1.808, "static_dielectric_constant": 6.456, "refractive_index": 1.766, "tauc_gap_ev": 4.999, "bulk_modulus_gpa": 95.862, "shear_modulus_gpa": 58.023, "electronic_dielectric_constant": 3.052, "hse06_gap_between_levels_at_gamma_ev": 4.634, "failures": [], "structure_from_the_learned_potential": {"cubic_cell_side_angstrom": 10.904, "positions_angstrom": {"Al": [[9.203, 10.341, 3.77], [6.848, 2.257, 0.908], [7.506, 1.964, 6.325], [9.975, 7.648, 2.523], [1.766, 2.332, 2.248], [6.452, 5.793, 2.954], [3.52, 8.973, 2.428]], "B": [[1.39, 6.752, 1.15], [9.666, 8.706, 5.277], [6.54, 4.156, 7.748]], "N": [[2.697, 4.057, 1.662], [9.042, 8.302, 4.0], [5.163, 3.025, 0.468], [3.178, 5.394, 4.472], [1.562, 2.261, 4.117], [2.683, 6.747, 1.826], [0.04, 1.289, 6.299], [4.182, 5.677, 10.57], [9.978, 9.605, 2.008], [4.847, 5.474, 2.091], [7.197, 10.078, 4.001], [10.38, 3.689, 7.606], [7.217, 7.512, 5.864], [8.483, 0.877, 7.573], [9.209, 2.672, 9.93], [4.063, 2.318, 8.647], [5.786, 6.859, 8.325], [7.764, 3.329, 7.81], [5.972, 4.84, 6.557], [3.521, 5.028, 7.907], [8.379, 2.885, 1.863], [9.803, 3.424, 4.704], [5.907, 4.247, 9.036], [0.731, 5.684, 0.435], [4.647, 8.408, 0.967], [0.352, 2.84, 1.109], [8.374, 7.872, 8.257], [4.418, 6.734, 6.07], [0.954, 10.377, 10.853], [10.525, 9.976, 8.269], [7.122, 9.847, 1.233], [6.72, 1.621, 9.986], [10.183, 7.662, 6.129], [9.539, 10.049, 5.58]], "O": [[6.57, 7.456, 3.214], [8.915, 9.391, 10.307], [4.67, 10.402, 2.733], [2.048, 3.726, 9.945], [6.18, 9.285, 9.573], [3.92, 3.257, 5.916], [9.185, 0.767, 0.646], [0.667, 1.44, 8.914], [7.515, 2.225, 4.593], [10.076, 0.998, 3.62], [4.199, 1.993, 3.797], [0.231, 6.796, 3.575], [8.851, 5.471, 6.613], [5.881, 1.54, 6.787], [0.673, 7.913, 1.189], [3.052, 1.3, 1.602], [10.587, 7.509, 9.694], [3.306, 1.005, 6.116], [6.897, 7.362, 10.745], [3.884, 8.164, 3.889], [9.283, 6.726, 1.159], [9.304, 5.298, 9.714], [1.858, 7.589, 5.498], [1.963, 9.748, 2.401], [1.919, 3.005, 7.348], [7.535, 4.694, 3.601], [6.036, 1.206, 2.159], [0.489, 5.322, 5.769]], "Si": [[6.876, 7.838, 9.136], [6.382, 10.477, 2.636], [10.82, 1.958, 4.681], [1.326, 4.098, 0.458], [5.438, 2.707, 9.688], [0.466, 6.827, 5.176], [3.032, 2.127, 4.933], [9.612, 2.366, 0.733], [0.744, 9.584, 1.37], [3.149, 5.363, 2.823], [4.811, 5.575, 8.964], [4.36, 1.127, 2.462], [8.024, 1.826, 8.925], [6.162, 8.804, 0.252], [4.175, 4.97, 6.214], [8.693, 7.101, 6.728], [4.187, 6.815, 0.935], [9.666, 8.672, 9.056], [10.06, 4.469, 6.084], [7.373, 8.345, 4.31], [9.845, 0.055, 6.939], [5.964, 6.618, 6.616], [8.822, 10.109, 0.83], [10.106, 6.322, 10.73], [0.477, 2.33, 7.557], [2.843, 3.593, 8.537], [3.297, 7.125, 4.928], [9.201, 3.957, 8.802], [0.483, 10.847, 9.428], [4.293, 4.354, 0.832], [4.371, 1.884, 7.015], [8.337, 3.265, 3.635]]}}, "structure_relaxed_by_dft": {"cubic_cell_side_angstrom": 10.89, "positions_angstrom": {"Al": [[9.187, 10.329, 3.763], [6.845, 2.267, 0.903], [7.492, 1.947, 6.332], [9.974, 7.632, 2.509], [1.759, 2.318, 2.238], [6.433, 5.78, 2.983], [3.505, 8.975, 2.426]], "B": [[1.378, 6.75, 1.162], [9.675, 8.695, 5.265], [6.53, 4.136, 7.731]], "N": [[2.687, 4.057, 1.666], [9.044, 8.296, 3.986], [5.148, 3.019, 0.474], [3.183, 5.392, 4.48], [1.56, 2.255, 4.106], [2.672, 6.748, 1.83], [0.04, 1.282, 6.291], [4.187, 5.678, 10.557], [9.957, 9.599, 2.005], [4.836, 5.474, 2.098], [7.186, 10.068, 3.999], [10.366, 3.679, 7.602], [7.226, 7.506, 5.852], [8.466, 0.852, 7.571], [9.191, 2.67, 9.921], [4.027, 2.301, 8.641], [5.797, 6.833, 8.312], [7.757, 3.31, 7.798], [5.966, 4.83, 6.541], [3.511, 5.024, 7.88], [8.369, 2.879, 1.87], [9.798, 3.419, 4.697], [5.873, 4.217, 9.008], [0.725, 5.68, 0.445], [4.625, 8.411, 0.959], [0.354, 2.83, 1.098], [8.366, 7.867, 8.248], [4.429, 6.743, 6.06], [0.967, 10.353, 10.838], [10.523, 9.961, 8.26], [7.103, 9.844, 1.229], [6.7, 1.613, 9.981], [10.179, 7.645, 6.116], [9.531, 10.032, 5.571]], "O": [[6.57, 7.447, 3.21], [8.896, 9.387, 10.289], [4.66, 10.399, 2.717], [2.052, 3.745, 9.927], [6.159, 9.282, 9.549], [3.916, 3.248, 5.904], [9.162, 0.771, 0.634], [0.682, 1.442, 8.909], [7.522, 2.202, 4.604], [10.068, 0.989, 3.61], [4.201, 2.008, 3.773], [0.237, 6.777, 3.573], [8.839, 5.461, 6.611], [5.866, 1.541, 6.79], [0.647, 7.908, 1.207], [3.044, 1.3, 1.577], [10.579, 7.503, 9.69], [3.304, 0.992, 6.091], [6.882, 7.362, 10.732], [3.882, 8.171, 3.882], [9.255, 6.707, 1.161], [9.286, 5.292, 9.693], [1.859, 7.585, 5.496], [1.947, 9.744, 2.414], [1.911, 3.005, 7.318], [7.514, 4.674, 3.615], [6.042, 1.216, 2.157], [0.499, 5.302, 5.774]], "Si": [[6.866, 7.834, 9.118], [6.372, 10.47, 2.639], [10.81, 1.951, 4.674], [1.326, 4.095, 0.459], [5.411, 2.684, 9.675], [0.476, 6.805, 5.176], [3.032, 2.123, 4.915], [9.598, 2.368, 0.735], [0.731, 9.581, 1.374], [3.139, 5.364, 2.825], [4.795, 5.565, 8.942], [4.36, 1.142, 2.433], [8.008, 1.804, 8.924], [6.141, 8.807, 0.25], [4.166, 4.974, 6.187], [8.694, 7.093, 6.722], [4.178, 6.812, 0.939], [9.657, 8.665, 9.048], [10.047, 4.455, 6.08], [7.377, 8.34, 4.3], [9.83, 0.05, 6.932], [5.973, 6.602, 6.598], [8.805, 10.101, 0.83], [10.086, 6.31, 10.718], [0.477, 2.323, 7.546], [2.829, 3.594, 8.51], [3.305, 7.138, 4.931], [9.185, 3.946, 8.786], [0.498, 10.832, 9.417], [4.286, 4.354, 0.831], [4.354, 1.868, 7.012], [8.331, 3.251, 3.637]]}}, "run_times": ["melt and quench on the learned potential PET-MAD-S 1.6 (with VASP's single points, to correct its pressure), 6 runs (96 to 104 atoms): 4,432 to 6,061 s each on 4 vCPUs (AMD EPYC).", "r²SCAN+rVV10 relaxation in VASP, 6 runs (96 to 104 atoms): 182 to 518 s each on 16 vCPUs (AMD EPYC, Intel Xeon).", "r²SCAN response to a field in VASP, 4 runs (96 to 104 atoms): 599 to 796 s each on 16 vCPUs (AMD EPYC).", "r²SCAN+rVV10 force constants in VASP, 4 runs (96 to 104 atoms): 474 to 651 s each on 16 vCPUs (AMD EPYC).", "r²SCAN+rVV10 elastic constants in VASP, 6 runs (96 to 104 atoms): 591 to 1,126 s each on 16 vCPUs (AMD EPYC).", "HSE06 levels in VASP, 4 runs (96 to 104 atoms): 69 to 133 s each on 16 vCPUs (AMD EPYC, Intel Xeon).", "r²SCAN optical spectrum in VASP, 4 runs (96 to 104 atoms): 343 to 677 s each on 16 vCPUs (AMD EPYC)."]}